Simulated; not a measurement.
{"formula": "TiBr2F", "space_group": "Immm", "property": "a calculation that gave no result", "of": {"calculation": "magnetocrystalline anisotropy", "settings": {"functional": "r2SCAN", "self-consistent": false}}, "method": {"name": "magnetocrystalline anisotropy, for the crystal as relaxed in r²SCAN+U+rVV10 (U = 1.4 eV on Ti)", "program": "dft"}, "notes": ["The remaining notes are on the crystal's structure and ground state.", "In our tests on five chlorides and bromides, the gap in r²SCAN with a U was up to 1.5 eV too narrow. We have tested no fluoride, whose gap may be several eV too narrow.", "r²SCAN+U+rVV10 can choose the wrong magnetic order, or give one to a crystal that really has none.", "A U can give moments to a compound with one d electron that really has none, as it does the metal SrVO₃, and VO₂, whose ions really pair."], "caution": "The crystal's structure or ground state is in some doubt; see the notes after the results.", "structure": {"cell": {"a": 3.702, "b": 3.902, "c": 12.842}, "sites": [["Ti", "2a", 0, 0, 0], ["Br", "4j", 0.5, 0, 0.1413], ["F", "2d", 0.5, 0, 0.5]], "relaxed_in": "r²SCAN+U+rVV10 (U = 1.4 eV on Ti)", "starting_structure": "a calculated one, made by putting other elements into a structure from the Materials Project or the Crystallography Open Database and relaxing it with the learned potential PET-OMat"}, "ground_state": {"method": "r²SCAN+U+rVV10", "program": "dft", "energy_above_hull_meV_per_atom": 0, "magnetic_order": "antiferromagnetic"}, "notes_on_the_results": {"notes": ["The anisotropy is not settled, since second variation couldn't be solved, and self-consistent runs alone aren't made for an order of so low a symmetry. The finest k-mesh has 96 points, with a smearing of 0.05 eV.", "The remaining notes are on the crystal's structure and ground state.", "Learned potentials relaxed some other structures of this formula and put them higher, and DFT didn't calculate them, so one may still be lower."]}, "run_times": {"this_calculation": ["r²SCAN single point with force-theorem magnetic anisotropy, stopped by an error (8 atoms, 60 k-points, spin-polarised): 19 s on 16 vCPUs (Intel Xeon).", "r²SCAN single point, 2 runs (8 atoms, spin-polarised): 24 s (96 k-points) and 30 s (60 k-points) on 4 vCPUs (Intel Xeon).", "pymatgen, Ewald sums of magnetic dipoles: 1 s on 4 vCPUs (Intel Xeon).", "Together these used 8.7 vCPU-minutes."]}}